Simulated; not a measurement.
{"subject": "a clean grain boundary", "material": "Re (hcp)", "boundary": "(11-25)[1-100] symmetric tilt boundary", "method": "Plane-wave PAW DFT in our DFT code, at 0 K, without vibrations or spin–orbit coupling. The cell is a periodic bicrystal of 64 atoms, with two equivalent boundaries about 12 Å apart. r²SCAN relaxed its atoms (to 0.01 eV/Å, from a shaken start in place of the program's test for saddles) and its third vector, with the other two held at r²SCAN's bulk lattice. The boundary's energy is the bicrystal's excess over the perfect crystal, on the same k-points in the plane. The work of separation is the energy to part one boundary into two faces in the same repeat, so it has no plastic work and no larger reconstruction. The faces are as the cut leaves them, and may keep part of the boundary. r²SCAN relaxed the faces on a coarser mesh, and their energy is on the bicrystal's. The values in PBEsol and RPBE are single points on r²SCAN's structures, scaled evenly to each method's own bulk volume. The bicrystal's mesh has 90 k-points, a Gaussian smearing of 0.15 eV is extrapolated to none, and the smooth cutoff's middle is 450 eV in r²SCAN, 450 eV in PBEsol and 450 eV in RPBE. The search for lower electronic states was on for these energies.", "search": "Potentials only proposed the structures. 1,161 trials, many with annealing, varied the grains' slide and the boundary's number of atoms, in repeats of up to 2 coincidence cells. Most ran on the learned potential NEP89, and the learned potential PET-MAD ranked the best. The first two searches, which were independent, ended on the same energy. r²SCAN relaxed 4 candidates, and this is the lowest that ended soundly, or the simplest within 0.003 J/m² plus 0.7% of it. The cut is the weakest that the potential found among 50 flat and wavy ones, with the two weakest compared in r²SCAN.", "lab_check": "This sort missed its lab check, of clean boundaries in metals. The median of three of our higher-energy boundaries stood for a polycrystal. The energies were measured hot, and ours are at 0 K. Works of separation are unchecked.", "our_tests": "These are of samples from all our crystals. Of 62 boundaries searched again, about three times as long and from other seeds, 4 fell by 3 to 5% in energy and no other by over 1%. In 30, grains 1.7 times as thick changed the energy by 1.3% on average (at most 6.5%), and the excess volume by 0.03 Å (10% of its mean). Relaxing 13 again, with no symmetry and the program's own tolerances and test for saddles, left 12 within 0.5%, while one grain of the other transformed. On six, VASP's r²SCAN was within 3% of our DFT code's in the work of separation, and in the energy within 4%, or 0.003 J/m² for a twin of 0.02.", "geometry": {"relation": "The upper grain is the lower one turned by 180° about the boundary's normal.", "disorientation_deg": 66, "lower_grain's_directions": {"x": "[1-100]", "y": "[5 5 -10 -6]"}, "r²SCAN_lattice_constants_A": [2.758, 2.758, 4.462], "in_series": ["symmetric tilt about [1-100], at 66° (the tilt angle, which is 0° on (0001))"]}, "boundary_energy_J_m2": {"r²SCAN": 1.835, "PBEsol": 2.043, "RPBE": 1.776}, "work_of_separation_J_m2": {"r²SCAN": 5.38, "PBEsol": 5.67, "RPBE": 4.65}, "agreement": "The methods agree on the sign of the boundary's energy, and span 15% of r²SCAN's value. The methods agree on the sign of the work of separation, and span 19% of r²SCAN's value.", "r²SCAN_plain_faces": {"about": "r²SCAN relaxed the perfect crystal's slab, 14 Å thick or more and in its smallest repeat, at the flat cut on this plane that the potential found weakest. Where the grains' planes differ, it's the mean of their two slabs. The work to those faces is the work of that cleaving less the boundary's energy.", "work_of_cleaving_the_perfect_crystal_J_m2": 7.22, "work_of_separation_to_those_faces_J_m2": 5.39}, "r²SCAN_form": {"about": "A bond joins atoms within 3.32 Å. An atom is disturbed if its nearest shells, of twelve or more atoms, lie, as a root mean square, over a tenth of the shortest bond from their places in either grain. A hole's radius is the distance from its middle to the nearest nucleus. Counts are for one boundary.", "excess_volume_A3_per_A2": 0.22, "repeat_in_coincidence_cells": 1, "repeat's_area_A2": 39.2, "the_boundary's_plane_is": "a glide plane", "disturbed_atoms_per_nm2": 35.7, "net_bonds_missing_per_nm2": 17.8, "bonds_cut_in_separation_per_nm2": 45.9, "shortest_distances_A": {"bicrystal": {"Re–Re": 2.49}, "bulk": {"Re–Re": 2.74}}, "roomiest_hole's_radius_A": {"bicrystal": 2.14, "bulk": 1.94}}, "r²SCAN_sites": {"about": "The 12 most disturbed of the boundary's unlike sites, and then the bulk's.", "columns": ["element", "height_over_the_boundary_A", "in_each_repeat", "bonds", "shortest_bond_A", "mean_bond_A", "voronoi_volume_A3", "bader_charge_e"], "rows": [["Re", 0.14, 2, 10, 2.49, 2.68, 14.6, -0.11], ["Re", 0.31, 2, 12, 2.7, 2.9, 17.6, 0.05], ["Re", 1.24, 2, 11, 2.49, 2.7, 14.3, -0.07], ["Re", 1.93, 2, 11, 2.5, 2.73, 15.0, 0.01], ["Re", 1.45, 2, 11, 2.62, 2.75, 15.4, 0.0], ["Re", 2.17, 2, 11, 2.6, 2.75, 15.3, 0.0], ["Re", 2.86, 2, 11, 2.59, 2.75, 15.2, 0.02], ["Re", 2.55, 2, 12, 2.63, 2.74, 14.5, -0.01], ["Re", 3.18, 2, 12, 2.63, 2.77, 15.0, 0.03], ["Re", 4.13, 2, 12, 2.63, 2.74, 14.5, 0.02], ["Re", 4.51, 2, 12, 2.65, 2.76, 14.8, 0.03], ["Re", 3.69, 2, 12, 2.63, 2.75, 14.6, 0.0], ["Re", "bulk", null, 12, 2.74, 2.75, 14.7, 0.0]]}, "r²SCAN_other_forms": [{"repeat_in_coincidence_cells": 1, "boundary_energy_J_m2": 1.862, "excess_volume_A3_per_A2": 0.22}, {"repeat_in_coincidence_cells": 2, "boundary_energy_J_m2": 1.876, "excess_volume_A3_per_A2": 0.26}], "r²SCAN_structure": {"about": "The relaxed bicrystal, in Cartesian Å. One boundary lies at z = 12.21, and the other at about 0.", "cell": [[4.777, 0.0, 0.0], [-2.389, 8.213, 0.0], [0.0, 0.0, 24.424]], "atoms": ["Re 1.14 6.61 0.14", "Re -1.26 8.11 0.31", "Re 0.06 4.58 1.24", "Re 3.33 0.95 1.45", "Re 2.60 5.65 1.93", "Re 1.06 2.09 2.17", "Re 0.13 6.88 2.55", "Re 3.34 3.22 2.86", "Re -2.20 8.04 3.18", "Re 0.99 4.46 3.69", "Re 2.58 0.87 4.13", "Re -1.39 5.58 4.51", "Re 0.20 2.11 4.76", "Re 1.01 6.78 5.15", "Re 2.59 3.24 5.49", "Re -1.42 7.94 5.87", "Re 0.22 4.38 6.34", "Re 3.38 0.86 6.72", "Re 2.57 5.54 7.07", "Re 1.00 2.00 7.46", "Re 0.20 6.74 7.70", "Re 3.39 3.24 8.08", "Re -2.18 7.86 8.52", "Re 1.00 4.28 9.03", "Re 2.63 0.88 9.35", "Re -1.32 5.44 9.66", "Re 0.13 2.02 10.04", "Re 0.98 6.67 10.28", "Re 2.64 3.15 10.76", "Re -1.25 7.74 10.98", "Re 0.06 4.21 11.90", "Re 2.44 5.71 12.08", "Re 1.25 1.61 12.35", "Re 3.65 0.10 12.52", "Re 2.33 3.64 13.45", "Re -0.95 7.26 13.66", "Re -0.21 2.56 14.14", "Re 1.32 6.13 14.38", "Re 2.26 1.34 14.76", "Re -0.95 4.99 15.07", "Re 4.58 0.17 15.39", "Re 1.40 3.75 15.90", "Re -0.20 7.34 16.35", "Re 3.78 2.63 16.72", "Re 2.19 6.11 16.97", "Re 1.38 1.43 17.36", "Re -0.20 4.97 17.70", "Re 3.81 0.27 18.09", "Re 2.17 3.83 18.55", "Re -0.99 7.35 18.93", "Re -0.19 2.67 19.28", "Re 1.39 6.21 19.67", "Re 2.19 1.47 19.91", "Re -1.00 4.98 20.29", "Re 4.57 0.35 20.73", "Re 1.39 3.93 21.24", "Re -0.24 7.33 21.56", "Re 3.71 2.77 21.88", "Re 2.26 6.19 22.25", "Re 1.40 1.54 22.49", "Re -0.25 5.06 22.97", "Re 3.64 0.47 23.19", "Re 2.33 4.00 24.12", "Re -0.05 2.50 24.29"]}, "run_times": ["search for the boundary's low forms, on the learned potential NEP89 (in LAMMPS) and the learned potential PET-MAD, 2 runs: 359 to 584 s each on 16 vCPUs (AMD EPYC).", "r²SCAN relaxation of the bulk, in our DFT code (2 atoms): 26 s on 16 vCPUs (AMD EPYC).", "r²SCAN relaxation of one form of the boundary, with single points of it and of the perfect crystal, in our DFT code, 4 runs (64 to 128 atoms): 188 to 782 s each on 16 vCPUs (AMD EPYC, Intel Xeon).", "r²SCAN single points of the bicrystal and the perfect crystal, in our DFT code, 2 runs (64 to 68 atoms): 2,019 to 3,145 s each on 16 vCPUs (Intel Xeon).", "search for the weakest cut, on the learned potential PET-MAD (64 atoms): 117 s on 16 vCPUs (AMD EPYC).", "r²SCAN relaxation and single point of the cleaved cell, in our DFT code, 3 runs (38 to 64 atoms): 463 to 2,269 s each on 16 vCPUs (AMD EPYC, AMD EPYC 9755).", "PBEsol relaxation of the bulk, in our DFT code (2 atoms): 17 s on 16 vCPUs (AMD EPYC).", "PBEsol single points of the bicrystal and the perfect crystal, in our DFT code (64 atoms): 856 s on 16 vCPUs (Intel Xeon).", "PBEsol single point of the cleaved cell, in our DFT code (64 atoms): 1,302 s on 16 vCPUs (Intel Xeon).", "RPBE relaxation of the bulk, in our DFT code (2 atoms): 18 s on 16 vCPUs (AMD EPYC).", "RPBE single points of the bicrystal and the perfect crystal, in our DFT code (64 atoms): 693 s on 16 vCPUs (Intel Xeon).", "RPBE single point of the cleaved cell, in our DFT code (64 atoms): 1,383 s on 16 vCPUs (Intel Xeon).", "r²SCAN single points of the bicrystal and the perfect crystal, in our DFT code (128 atoms): 1,265 s on 32 vCPUs (Intel Xeon).", "search for the perfect crystal's weakest flat cut, on the learned potential PET-MAD (38 atoms): 35 s on 8 vCPUs (AMD EPYC)."]}